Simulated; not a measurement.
{"material": "amorphous Si₃₆Al₃₁Ti₁₇Na₁₆ oxide", "family": "silicate glasses and oxynitrides", "design": {"base": "Si", "second": "Ti", "second_percent": 17, "third": "Na", "third_percent": 16, "fourth": "Al", "fourth_percent": 31, "nitrogen": 0}, "nominal_atomic_percent": {"Al": 11.9, "Na": 6.14, "O": 61.61, "Si": 13.82, "Ti": 6.53}, "method": "The learned potential PET-MAD-S 1.6 cooled 6 melts of about 100 atoms (starting temperature 3600 to 4300 K) at 80 to 96 K/ps, with its pressure corrected to DFT's, to 45% of their starting temperature, and then to 300 K in a few ps. r²SCAN+rVV10 then relaxed each glass's atoms and volume at 0 K. Springs kept the hot anions from pairing. So fast a quench leaves more disorder than a real glass has, and the composition may really crystallise or unmix. VASP then calculated the cells in r²SCAN+rVV10 at one k-point, without spin. A cell counts as relaxed if no force is over 0.15 eV/Å. A learned potential proposes how the ions follow a strain or a field, and directions in which it slides are pinned. That can leave one cell's modulus a fifth too high. The moduli are Voigt's averages, an upper bound. Neighbours are counted within 1.32 times the cation's usual distance to its three nearest anions, and their means are over the cations. The mean bond length averages each kind of bond's median. The formation energy is from the elements' crystals and molecules, whose runs had their own cutoff and k-meshes, with no correction. The electrons' responses are plain r²SCAN's. The spectrum is of independent electrons on a finer mesh, with the empty bands raised by HSE06's shift. Tauc's line is fitted where α is 30,000 to 200,000 per cm, and no gap is given where it ends well below the cells' lowest transitions. The index is at 633 nm, from ε∞ in a finite field, with that spectrum's dispersion.", "check_against_measurements": {"summary": "Against measurements on dense films and bulk glasses of oxides and oxynitrides, this method's mean error, and its root-mean-square error in a change, were: density 1% low and 5% (45 cases); Young's modulus 18% low and 21% (29 cases); index 1% high and 3% (34 cases); dielectric constant κ 3% low and 37% (76 cases); Tauc gap 13% low and 23% (31 cases, and 1 with no value). Over amorphous materials of all sorts, they were 1% high and 2% for 50 bond lengths, and 1% high and 13% for 53 coordination numbers. No formation energy or thermal conductivity was compared.", "properties": {"density": {"bar": "met", "least_change_taken_as_resolved": "12%"}, "Young's modulus": {"bar": "missed, with an error in a change of 21% (23% among films), against a bar of 11% and 64% for predicting no change", "least_change_taken_as_resolved": "26%"}, "refractive index": {"bar": "missed, with an error in a change of 4.1% among films, against a bar of 3.5% and 19% for predicting no change", "least_change_taken_as_resolved": "7%"}, "dielectric constant κ": {"bar": "missed, with an error in a change of 37% (45% among films), against a bar of 15% and 90% for predicting no change", "least_change_taken_as_resolved": "45%"}, "Tauc gap": {"bar": "missed, with an error in a change of 23%, against a bar of 9% and 39% for predicting no change", "least_change_taken_as_resolved": "26%"}, "mean bond length": {"bar": "missed, with an error in a change of 2.7% among films, against a bar of 2% and 22% for predicting no change", "least_change_taken_as_resolved": "4%"}, "mean coordination number": {"bar": "missed, with an error in a change of 13% (15% among films), against a bar of 10% and 69% for predicting no change", "least_change_taken_as_resolved": "17%"}}}, "density_g_per_cm3": {"mean": 2.684, "standard_error": 0.061, "cells": 6}, "youngs_modulus_gpa": {"mean": 71.835, "standard_error": 6.752, "cells": 4}, "refractive_index": {"mean": 1.638, "standard_error": 0.017, "cells": 4}, "static_dielectric_constant": {"mean": 7.125, "standard_error": 0.17, "cells": 4}, "tauc_gap_ev": {"mean": 4.735, "standard_error": 0.115, "cells": 4}, "mean_coordination": {"mean": 4.483, "standard_error": 0.059, "cells": 6}, "mean_bond_length_angstrom": {"mean": 1.893, "standard_error": 0.015, "cells": 6}, "formation_energy_ev_per_atom": {"mean": -3.023, "standard_error": 0.007, "cells": 6}, "reuss_lower_bound_on_youngs_modulus_gpa": 61.81, "neighbours": {"Al": {"O": {"number": 4.113, "median_distance_angstrom": 1.764}}, "Na": {"O": {"number": 5.865, "median_distance_angstrom": 2.499}}, "O": {"Al": {"number": 0.791, "median_distance_angstrom": 1.764}, "Na": {"number": 0.588, "median_distance_angstrom": 2.499}, "Si": {"number": 0.9, "median_distance_angstrom": 1.627}, "Ti": {"number": 0.515, "median_distance_angstrom": 1.865}}, "Si": {"O": {"number": 4.0, "median_distance_angstrom": 1.627}}, "Ti": {"O": {"number": 4.872, "median_distance_angstrom": 1.865}}}, "spectrum": {"note": "Near and below the gap it includes the defect states that so fast a quench leaves.", "photon_energy_ev": [3.7, 4.2, 4.7, 5.2, 5.7, 6.2, 6.7, 7.2, 7.7], "epsilon_2": [0.0, 0.001, 0.017, 0.153, 0.61, 1.103, 1.297, 1.286, 1.402]}, "notes_on_the_results": {"remarks": ["Cell 1 gave no elastic constants. They came out unstable, which this method's noise can cause.", "Cell 5 gave no elastic constants. They came out unstable, which this method's noise can cause.", "HSE06's highest filled and lowest empty levels at Γ, which may be a defect's, lie 4.70, 5.02, 4.24, 4.41 eV apart in the cells. It puts the six levels on each side of the gap 1.33 eV further apart, on average, than r²SCAN does.", "Tauc's line is fitted to the cells' mean r²SCAN spectrum of independent electrons, raised by that much, where α is 30,000 to 200,000 cm⁻¹. α first reaches 10,000 cm⁻¹ at 5.00 eV and 100,000 cm⁻¹ at 5.75 eV.", "The cells' own indices are 1.595, 1.630, 1.650, 1.674, and those cells' mean density is 2.660 g/cm³."]}, "run_times": ["melt and quench on the learned potential PET-MAD-S 1.6 (with VASP's single points, to correct its pressure), 6 runs (98 to 102 atoms): 4,505 to 8,507 s each on 4 vCPUs (AMD EPYC, Intel Xeon).", "r²SCAN+rVV10 relaxation in VASP, 6 runs (98 to 102 atoms): 326 to 1,844 s each on 16 vCPUs (AMD EPYC, Intel Xeon).", "r²SCAN response to a field in VASP, 4 runs (99 to 102 atoms): 1,094 to 2,241 s each on 16 vCPUs (AMD EPYC).", "r²SCAN+rVV10 force constants in VASP, 4 runs (99 to 102 atoms): 861 to 1,335 s each on 16 vCPUs (AMD EPYC, Intel Xeon).", "r²SCAN+rVV10 elastic constants in VASP, with no result, 2 runs: 1,458 to 2,288 s each on 16 vCPUs (AMD EPYC).", "HSE06 levels in VASP, 4 runs (99 to 102 atoms): 120 to 251 s each on 16 vCPUs (AMD EPYC, Intel Xeon).", "r²SCAN optical spectrum in VASP, 4 runs (99 to 102 atoms): 546 to 739 s each on 16 vCPUs (AMD EPYC).", "r²SCAN+rVV10 elastic constants in VASP, 4 runs (98 to 102 atoms): 1,355 to 2,308 s each on 16 vCPUs (AMD EPYC)."]}